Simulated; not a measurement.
{"formula": "Ba4SrIn6", "space_group": "P-6m2", "property": "electric field gradients and quadrupole couplings", "method": {"name": "r²SCAN", "program": "dft", "known_error": "These runs use the DFT code's usual PAW data, as the ground state did."}, "notes": ["The gradients are for atoms at rest. Vzz is the tensor's principal value of largest size. A coupling is the size of eQVzz/h, for the isotope's tabulated quadrupole moment Q (Stone, IAEA, INDC(NDS)-0833, 2021). A site's number counts its element's sites in the structure's order.", "Spin–orbit coupling is left out, which can move the gradients at and beside In. In our tests it moved some heavy elements' by next to nothing, and Bi's in Bi₂Se₃ by over half.", "The gradients are those of the magnetic state, whose order, uneven filling of the orbitals or slight distortion can give a site a gradient or an asymmetry that the structure's symmetry forbids. Where it makes a site's atoms differ, the largest is given. An NQR line leaves out the hyperfine field of that order, which would split it."], "caution": "Some of these results are doubtful; see the notes after them.", "structure": {"cell": {"a": 6.348, "c": 11.373}, "sites": [["Ba", "2g", 0, 0, 0.3242], ["Ba", "2h", "1/3", "2/3", 0.1963], ["Sr", "1e", "2/3", "1/3", 0], ["In", "1a", 0, 0, 0], ["In", "2i", "2/3", "1/3", 0.2972], ["In", "3k", 0.4915, 0.5085, 0.5]], "relaxed_in": "r²SCAN", "starting_structure": "a calculated one from the Open Quantum Materials Database"}, "values": {"sites": {"Ba1": {"Vzz_1e21_V_per_m2": 1.68, "asymmetry": 0.0, "isotope": "137Ba", "quadrupole_coupling_size_MHz": 9.57, "highest_NQR_line_MHz": 4.79}, "Ba2": {"Vzz_1e21_V_per_m2": -2.76, "asymmetry": 0.0, "isotope": "137Ba", "quadrupole_coupling_size_MHz": 15.7, "highest_NQR_line_MHz": 7.87}, "Sr": {"Vzz_1e21_V_per_m2": -3.56, "asymmetry": 0.0, "isotope": "87Sr", "quadrupole_coupling_size_MHz": 26.2, "highest_NQR_line_MHz": 4.37}, "In1": {"Vzz_1e21_V_per_m2": 7.05, "asymmetry": 0.0, "Vzz_axis": "along c (towards a neighbouring Ba)", "isotope": "115In", "quadrupole_coupling_size_MHz": 132, "highest_NQR_line_MHz": 21.9}, "In2": {"Vzz_1e21_V_per_m2": -1.18, "asymmetry": 0.0, "Vzz_axis": "along c", "isotope": "115In", "quadrupole_coupling_size_MHz": 22.0, "highest_NQR_line_MHz": 3.67}, "In3": {"Vzz_1e21_V_per_m2": 6.04, "asymmetry": 0.87, "Vzz_axis": "at right angles to c", "isotope": "115In", "quadrupole_coupling_size_MHz": 113, "highest_NQR_line_MHz": 17.6}}}, "ground_state": {"method": "r²SCAN", "program": "dft", "energy_above_hull_meV_per_atom": 45, "magnetic_order": "antiferromagnetic"}, "notes_on_the_results": {"notes": ["At In2, a coarser mesh of k-points changes the gradient by 7%.", "At Ba1, Ba2 and Sr, a coarser mesh of k-points may change the gradient by up to a quarter, or by 0.04 × 10²¹ V/m² where it is small.", "Where the asymmetry is near 1, Vzz's sign and axis say little.", "The remaining notes are on the crystal's structure and ground state.", "Only some starts reach its moments, and DFT often gives such a metal moments that the real one lacks, so this one's may not be real."]}, "run_times": {"this_property": ["r²SCAN single point with electric field gradients (22 atoms, 300 k-points, spin-polarised): 2.1 min on 16 vCPUs (Intel Xeon).", "r²SCAN single point with electric field gradients on a coarser k-mesh as a check (22 atoms, 192 k-points, spin-polarised): 80 s on 16 vCPUs (Intel Xeon).", "Together these used 54 vCPU-minutes."]}}